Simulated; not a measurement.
{"title": "OH• taking H from (*Si)₃CH, on 4H-SiC(000-1), with one H on each top C atom", "sort": "abstraction by a radical", "process": "chemical etching, by neutral molecules or atoms in a vacuum, with no ions, light or solvent", "equation": "(*Si)₃CH + OH(g) → (*Si)₃C• + H₂O(g)", "notation": "A star marks an atom that is bound to the rest of the solid, a dot a dangling bond, and (g) one molecule or atom in the gas.", "surface": "4H-SiC(000-1), with one H on each top C atom.", "molecules": ["OH, hydroxyl radical"], "series": [{"series": "A radical takes an atom from the surface (the surface: 4H-SiC(000-1), with one H on each top C atom; the site: 1; the bond: to H; the atom's end groups: H; the atom's bonds to the solid: 3)", "what_changes": "the etchant", "here": "OH"}, {"series": "A radical takes an atom from the surface (the etchant: OH; the atom's end groups: H; the atom's bonds to the solid: 3; the kind of bond: an end group's)", "what_changes": "the surface and its site", "here": "4H-SiC(000-1), with one H on each top C atom; site 1; (*Si)₃CH; bond to H"}], "method": {"slab": "The slab was cut from the bulk crystal, with 4 bilayers and an H-capped back. The lowest bilayer and its H are held. For this record DFT relaxed all but the 36 held atoms of the slab's 120 (Si₄₈C₄₈H₂₄), in a periodic cell of 10.65 by 10.65 Å at 120° (0.98 nm²) that is 27.5 Å high.", "dft": "Plane-wave PAW DFT, with a cutoff of 540 eV (around which the plane waves fade out), the Γ point alone, Gaussian smearing of 0.01 eV and a dipole correction. Each gas is one molecule in a box, at the same cutoff. Structures were converged on r²SCAN+rVV10's own forces, to 0.03 eV/Å unless a doubt says otherwise, by our optimiser, in which a learned potential only chooses the next point. Each energy is then a single point with a search for lower electronic states, magnetic ones included. The values in HSE06-D3(BJ), rev-vdW-DF2 and RPBE are such single points on r²SCAN+rVV10's structures, and not those methods' own minima or saddles. RPBE has no dispersion term, so can put a state that dispersion binds, as it does a large adsorbed molecule, far too high.", "search": "Paths were searched with the potential PET-MAD (PET-MAD-S 1.6, learned from r²SCAN without spin), with D3(BJ) added. From 1 choice of reacting atoms it relaxed 99 poses with the bonds half made, tried to climb from 5 of them to saddles, and drove the bonds from 10 other starts, and found 14 paths, repeats included. 3 of the lowest paths were then tried in DFT. The record gives one that runs downhill from the gas if there is one, and otherwise the lowest, preferring those without side reactions. A lower path, or another reaction altogether, may exist. Any barrier between the gas and the path's start wasn't searched for in DFT. Beside those counts, a second search from 25 new starts, with another learned potential, offered DFT one further path. The lowest product was also sought by a second search, from new starts.", "clusters": "A value “on a cluster” is the slab's in HSE06-D3(BJ), plus the named method's less HSE06-D3(BJ)'s on CH11OSi3, which is cut from each structure around the reacting atoms, with H on its 9 cut bonds. A gas is its own cluster. Those runs are the DFT code's, all-electron and scalar-relativistic, with the functionals in x2c-TZVPPall with added diffuse functions, and with no counterpoise correction. CCSD(T) is on restricted Hartree–Fock orbitals, with a frozen core and frozen natural orbitals, in x2c-TZVPPall, and MP2 adds the step to x2c-QZVPPall with diffuse functions, without extrapolating. Whatever the cluster leaves out, such as most of a molecule's binding by dispersion, stays the hybrid's. As a test of the cut, the change from r²SCAN+rVV10 to HSE06-D3(BJ) in the reaction energy differs by 0.01 eV between cluster and slab, or 1% of that value.", "zero_point_terms": "They are harmonic, from the vibrations of 7 atoms at and around the reacting bonds, with all the others held.", "warnings": "The optimiser's points go through the program's interface for dynamics, which can warn of a trajectory's energy whenever the search jumps to an unrelated structure. A real change of electronic state at a given structure shows against its single point, and is then listed as a doubt."}, "known_errors": ["For five abstractions of H from silanes and germane by H or Br atoms in the gas, whose measured activation energies are 0.03 to 0.22 eV, r²SCAN+rVV10 and HSE06-D3(BJ) gave no barrier, and CCSD(T) on r²SCAN+rVV10's paths was 67% too low, so all missed our mark.", "In a random 44 steps with a whole barrier, a harder search from another seed moved that by a mean 0.04 eV (3%), and lowered no highest saddle by over 0.05 eV, but in two it found only a barrier 0.3 or 0.5 eV (5 or 48%) higher. Of eight with a partial or stray path, it lowered one by 1.05 eV (75% of those barriers' mean). Of 11 with no barrier, it gave a saddle in one. ", "Energies are electronic ones, extrapolated to no smearing, with no zero-point, thermal or entropy terms and no spin–orbit coupling. They hold for this slab and coverage, and the slab's size wasn't varied for this case."], "doubts": ["Semilocal DFT spreads an unpaired electron too widely, which usually lowers a radical's barriers, and can remove them.", "Some of these results are doubtful; see the notes after them."], "reacting_bonds": {"mechanism_searched": "The radical takes H from C, and leaves with it.", "site_and_mechanism": "directly", "bonds_to_form": ["O121–H109"], "bonds_to_break": ["C85–H109"]}, "outcome": "No barrier was found along this path. DFT followed it downhill to the reacted state. It starts 0.39 eV below the reactants apart, with the gas's nearest atom 2.2 Å from one of the surface's. That took a rough scan of the bonds' lengths out of a shallow minimum, which rose by no more than 0.01 eV. The step's largest rise is from the path's end to the products apart.", "values": [{"quantity": "barrier from the path's start to its end", "definition": "No saddle was found, in r²SCAN+rVV10. The other methods didn't test that.", "eV": {"r²SCAN+rVV10": 0.0}}, {"quantity": "largest rise", "definition": "Each method's own largest rise from one state to a later one, between the reactants and the products, among the states that it calculated. In r²SCAN+rVV10 it's from the path's end to the products apart.", "eV": {"r²SCAN+rVV10": 0.32, "CCSD(T) on a cluster": 0.27, "HSE06-D3(BJ)": 0.31, "rev-vdW-DF2": 0.32, "RPBE": 0.08, "ωB97M-V on a cluster": 0.28}, "agreement": "The slab's 3 methods with dispersion span 0.01 eV, or 3% of r²SCAN+rVV10's value.", "zero_point_term_to_add_eV": {"r²SCAN+rVV10": -0.04}}, {"quantity": "adsorption energy", "definition": "The energy of the path's start less that of the reactants apart. It's negative where the gas binds, before it reacts. Only places near the reacting sites were searched.", "eV": {"r²SCAN+rVV10": -0.39, "CCSD(T) on a cluster": -0.08, "HSE06-D3(BJ)": -0.08, "rev-vdW-DF2": -0.76, "RPBE": -0.48, "ωB97M-V on a cluster": -0.08}, "agreement": "The slab's 3 methods with dispersion agree on the sign, and span 0.68 eV, or 174% of r²SCAN+rVV10's value. RPBE, without dispersion, has the same sign as r²SCAN+rVV10.", "zero_point_term_to_add_eV": {"r²SCAN+rVV10": 0.03}}, {"quantity": "reaction energy", "definition": "The energy of the products apart less that of the reactants apart. It's negative where the step releases energy. The surface after was relaxed from this path's end, and may not be in its lowest form.", "eV": {"r²SCAN+rVV10": -0.88, "CCSD(T) on a cluster": -0.81, "HSE06-D3(BJ)": -0.82, "rev-vdW-DF2": -1.01, "RPBE": -0.97, "ωB97M-V on a cluster": -0.78}, "agreement": "The slab's 3 methods with dispersion agree on the sign, and span 0.19 eV, or 22% of r²SCAN+rVV10's value. RPBE, without dispersion, has the same sign as r²SCAN+rVV10.", "zero_point_term_to_add_eV": {"r²SCAN+rVV10": 0.05}}, {"quantity": "reaction energy before anything leaves", "definition": "The energy of the path's end less that of the reactants apart.", "eV": {"r²SCAN+rVV10": -1.2, "CCSD(T) on a cluster": -1.08, "HSE06-D3(BJ)": -1.13, "rev-vdW-DF2": -1.33, "RPBE": -1.05, "ωB97M-V on a cluster": -1.06}, "agreement": "The slab's 3 methods with dispersion agree on the sign, and span 0.20 eV, or 17% of r²SCAN+rVV10's value. RPBE, without dispersion, has the same sign as r²SCAN+rVV10.", "zero_point_term_to_add_eV": {"r²SCAN+rVV10": 0.1}}, {"quantity": "desorption energy of what leaves", "definition": "The energy of the products apart less that of the path's end. It includes the surface's relaxation afterwards, and no barrier to it was searched for.", "eV": {"r²SCAN+rVV10": 0.32, "CCSD(T) on a cluster": 0.27, "HSE06-D3(BJ)": 0.31, "rev-vdW-DF2": 0.32, "RPBE": 0.08, "ωB97M-V on a cluster": 0.28}, "agreement": "The slab's 3 methods with dispersion agree on the sign, and span 0.01 eV, or 3% of r²SCAN+rVV10's value. RPBE, without dispersion, has the same sign as r²SCAN+rVV10.", "zero_point_term_to_add_eV": {"r²SCAN+rVV10": -0.04}}], "notes": ["A separate search over sites and conformers found no product of this equation alone that lies more than 0.05 eV below this path's.", "HSE06-D3(BJ)'s values, and those on a cluster that build on them, are less sure, since the program warned of the path's start (gap may close)."], "states": {"about": "All of these are r²SCAN+rVV10's, unless a key names another method. An atom's number is its place in the cell, and a bonded neighbour is any atom within about 1.3 times the sum of the covalent radii, which at a saddle can be a mere contact. Energies count from the surface before the step, with any arriving gas far away. Stiff vibrations are the harmonic ones above 1300 cm⁻¹, of the atoms around the reacting bonds alone. Atoms' moments are Hirshfeld's. A slab's gap and edges are those of the whole thin slab at its k-points, surface states and underside included, so they aren't the material's own. Where a molecule has no bound empty level, its LUMO is a state of its box. The dipole is the whole cell's, and is positive where its positive end is on top.", "in_order": [{"state": "the surface before the step", "is": "a minimum", "lengths_Å": {"C85–H109": 1.1}, "stiff_vibrations_per_cm": [2989], "bonded_neighbours_Å": {"C85": "H109 1.10, Si82 1.87, Si73 1.87, Si83 1.87", "H109": "C85 1.10"}, "bader_charges_e": {"C85": -2.19, "H109": 0.0}, "gap_eV": {"r²SCAN+rVV10": 2.93, "HSE06-D3(BJ)": 3.51}, "band_edges_from_the_vacuum_eV": {"r²SCAN+rVV10": {"highest_filled": -4.08, "lowest_empty": -1.15}, "HSE06-D3(BJ)": {"highest_filled": -4.45, "lowest_empty": -0.94}}, "dipole_e_Å": 1.14}, {"state": "the arriving gas", "is": "a molecule of HO", "stiff_vibrations_per_cm": [3717], "bonded_neighbours_Å": {"O121": "H122 0.97"}, "bader_charges_e": {"O121": -0.56}, "moments_muB": {"molecule": 1.0, "O121": 0.96}, "homo_lumo_gap_eV": {"r²SCAN+rVV10": 2.34, "HSE06-D3(BJ)": 4.1}}, {"state": "the path's start", "is": "a minimum", "energy_eV": -0.39, "lengths_Å": {"O121–H109": 2.3, "C85–H109": 1.1}, "stiff_vibrations_per_cm": [2976, 3765], "bonded_neighbours_Å": {"C85": "H109 1.10, Si83 1.86, Si82 1.86, Si73 1.87", "H109": "C85 1.10", "O121": "H122 0.97"}, "bader_charges_e": {"C85": -2.24, "H109": 0.08, "O121": -0.9, "sum over the atoms from the gas": -0.38}, "moments_muB": {"cell": 1.0, "O121": 0.56}, "gap_eV": {"r²SCAN+rVV10": 0.02, "HSE06-D3(BJ)": 0.09}, "dipole_e_Å": 0.75}, {"state": "the path's end", "is": "a minimum", "energy_eV": -1.2, "lengths_Å": {"O121–H109": 0.98, "C85–H109": 2.05}, "stiff_vibrations_per_cm": [1630, 3499, 3858], "bonded_neighbours_Å": {"C85": "Si83 1.84, Si82 1.85, Si73 1.85", "H109": "O121 0.98", "O121": "H122 0.96, H109 0.98"}, "bader_charges_e": {"C85": -2.33, "H109": 0.57, "O121": -1.17}, "moments_muB": {"cell": 1.0, "C85": 0.53}, "gap_eV": {"r²SCAN+rVV10": 0.89, "HSE06-D3(BJ)": 1.51}, "dipole_e_Å": 0.97}, {"state": "the surface after the step", "is": "a minimum", "bonded_neighbours_Å": {"C85": "Si83 1.84, Si73 1.84, Si82 1.84"}, "bader_charges_e": {"C85": -2.32}, "moments_muB": {"cell": 1.0, "C85": 0.59}, "gap_eV": {"r²SCAN+rVV10": 1.19, "HSE06-D3(BJ)": 1.84}, "band_edges_from_the_vacuum_eV": {"r²SCAN+rVV10": {"highest_filled": -4.18, "lowest_empty": -2.99}, "HSE06-D3(BJ)": {"highest_filled": -4.54, "lowest_empty": -2.71}}, "dipole_e_Å": 1.09}, {"state": "the leaving gas", "is": "a molecule of H₂O", "lengths_Å": {"O121–H109": 0.96}, "stiff_vibrations_per_cm": [1641, 3811, 3912], "bonded_neighbours_Å": {"H109": "O121 0.96", "O121": "H109 0.96, H122 0.96"}, "bader_charges_e": {"H109": 0.57, "O121": -1.14}, "homo_lumo_gap_eV": {"r²SCAN+rVV10": 7.22, "HSE06-D3(BJ)": 7.97}}]}, "structures": {"about": "Positions in Å of the reacting groups and the atoms that hold them, with the vacuum along +z. The minima and saddles are r²SCAN+rVV10's. The slab is periodic in its plane, so two bonded atoms may be printed a cell apart.", "the path's start": "Si73 -0.89 4.61 15.05; Si82 -3.54 3.08 15.05; Si83 -3.55 6.15 15.05; C85 -2.66 4.61 15.64; H109 -2.63 4.57 16.74; O121 -1.56 3.26 18.29; H122 -1.43 3.23 19.25", "the path's end": "Si73 -0.87 4.61 15.04; Si82 -3.56 3.06 15.05; Si83 -3.56 6.16 15.05; C85 -2.66 4.61 15.48; H109 -2.35 4.10 17.43; O121 -2.15 3.77 18.33; H122 -2.59 4.38 18.92"}, "notes_on_the_results": {"doubts": ["It ends on a hexagonally stacked bilayer, which is one of this polytype's two sorts of terrace.", "In the path's start the gas has no covalent bond to the surface, but has taken 0.4 of an electron from it by Bader's charges, and the gap is only 0.02 eV. Semilocal DFT favours such a transfer, so that state is probably too low."]}, "run_times": ["search for the step's paths with the learned potential PET-MAD and D3(BJ) (122 atoms): 614 s on 16 vCPUs (AMD EPYC).", "starts for a second search with the learned potential PET-MAD and D3(BJ) (122 atoms): 151 s on 8 vCPUs (AMD EPYC).", "searches for saddles and their ends with a learned potential, and not DFT (122 atoms): 15 s on one shared H100.", "single points on a second search's paths with the learned potential PET-MAD and D3(BJ) (122 atoms): 37 s on 4 vCPUs (Intel Xeon).", "r²SCAN+rVV10 relaxation, with the learned potential PET-MAD choosing the steps, 6 runs (119 to 122 atoms): 35 to 533 s each on 16 vCPUs (Intel Xeon).", "r²SCAN+rVV10 single point, with a search for lower electronic states, 8 runs (119 to 122 atoms): 58 to 845 s each on 16 vCPUs (AMD EPYC, AMD EPYC 9755, Intel Xeon).", "r²SCAN+rVV10 relaxation of a molecule in the DFT code, with the learned potential PET-MAD choosing the steps, 2 runs (2 to 3 atoms): 37 to 43 s each on 8 vCPUs (AMD EPYC, Intel Xeon).", "r²SCAN+rVV10 single point of a molecule in the DFT code, with a search for lower electronic states, 2 runs (2 to 3 atoms): 26 to 32 s each on 8 vCPUs (AMD EPYC 9755, Intel Xeon).", "r²SCAN+rVV10 search for saddles and their ends in the DFT code, with the learned potential PET-MAD choosing the steps (122 atoms): 11,658 s on 16 vCPUs (Intel Xeon).", "search for the lowest product with the learned potential PET-MAD and D3(BJ) (122 atoms): 153 s on 16 vCPUs (AMD EPYC).", "first guesses at the step's saddles with the learned potential PET-MAD and D3(BJ) (122 atoms): 277 s on 16 vCPUs (AMD EPYC).", "relaxations with a learned potential, and not DFT (119 atoms): 3 s on one shared H100.", "checks of the proposed structures with the learned potential PET-MAD and D3(BJ) (122 atoms): 35 s on 8 vCPUs (AMD EPYC).", "rev-vdW-DF2 single point of a molecule in the DFT code, with a search for lower electronic states, 2 runs (2 to 3 atoms): 12 to 16 s each on 8 vCPUs (AMD EPYC, AMD EPYC 9755).", "RPBE single point of a molecule in the DFT code, with a search for lower electronic states, 2 runs (2 to 3 atoms): 9 to 13 s each on 8 vCPUs (AMD EPYC 9755, Intel Xeon).", "HSE06-D3(BJ) single point of a molecule in the DFT code, with a search for lower electronic states, 2 runs (2 to 3 atoms): 11 to 14 s each on 8 vCPUs (AMD EPYC 9755, Intel Xeon).", "rev-vdW-DF2 single point, with a search for lower electronic states (120 atoms): 26 s on 16 vCPUs (AMD EPYC).", "RPBE single point, with a search for lower electronic states (120 atoms): 35 s on 16 vCPUs (Intel Xeon).", "HSE06-D3(BJ) single point, with a search for lower electronic states (120 atoms): 12 s on one H100.", "rev-vdW-DF2 single points on 3 structures in the DFT code, with a search for lower electronic states (122 atoms): 177 s on 16 vCPUs (AMD EPYC).", "RPBE single points on 3 structures in the DFT code, with a search for lower electronic states (122 atoms): 129 s on 16 vCPUs (AMD EPYC).", "HSE06-D3(BJ) single points on 3 structures in the DFT code, with a search for lower electronic states (122 atoms): 63 s on one H100.", "r²SCAN+rVV10 force constants by finite differences in the DFT code, 4 runs (119 to 122 atoms): 218 to 777 s each on 16 vCPUs (AMD EPYC, AMD EPYC 9755, Intel Xeon).", "r²SCAN+rVV10 force constants by finite differences in the DFT code, 2 runs (2 to 3 atoms): 57 to 70 s each on 8 vCPUs (AMD EPYC, AMD EPYC 9755).", "single points of a molecule or a capped cluster in HSE06-D3(BJ), ωB97M-V, r²SCAN+rVV10, in a triple-zeta basis, in the DFT code, 6 runs (2 to 16 atoms): 5 to 192 s each on 8 vCPUs (AMD EPYC, Intel Xeon).", "CCSD(T) of a molecule or a capped cluster in a triple-zeta basis, with MP2 in a quadruple-zeta one, in the DFT code, 6 runs (2 to 16 atoms): 7 to 1,021 s each on 8 vCPUs (AMD EPYC, Intel Xeon)."]}